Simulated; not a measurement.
{"formula": "Mg4AuGa", "space_group": "P4/mmm", "property": "Mössbauer parameters", "of": {"nucleus": "197Au"}, "method": {"name": "r²SCAN", "program": "dft", "known_error": "Those of linear gold(I) were 11 to 38% too small, and those of square-planar gold(III) up to 1.9 mm/s off, most of all where the measured one is near zero."}, "notes": ["Spin–orbit coupling is left out, which can move the gradients at and beside Au. In our tests it moved some heavy elements' by next to nothing, and Bi's in Bi₂Se₃ by over half.", "The line was fitted to shifts from −1.47 to +2.45 mm/s, so one outside that range may be further off."], "caution": "Some of these results are doubtful; see the notes after them.", "structure": {"cell": {"a": 4.547, "c": 6.394}, "sites": [["Mg", "4i", 0, 0.5, 0.2485], ["Au", "1a", 0, 0, 0], ["Ga", "1d", 0.5, 0.5, 0.5]], "relaxed_in": "r²SCAN", "starting_structure": "a calculated one from the Alexandria database"}, "values": {"sites": {"Au": {"isomer_shift_mm_per_s": null, "quadrupole_splitting_mm_per_s": 0.14}}}, "ground_state": {"method": "r²SCAN", "program": "dft", "energy_above_hull_meV_per_atom": 81, "magnetic_order": "none"}, "notes_on_the_results": {"notes": ["The parameters are for atoms at rest. Velocities are for the γ ray of 77.3 keV. The splitting has the sign of eQVzz, for the ground level's tabulated quadrupole moment Q of +547 mb (Stone, IAEA, INDC(NDS)-0833, 2021).", "At Au the isomer shift comes out as +6.27 mm/s.", "At Au, a coarser mesh of k-points changes the quadrupole splitting by 0.06 mm/s.", "So its gradient, in 10²¹ V/m², isn't given as a value: Vzz = +1.29 along c and η = 0.", "By Löwdin's projections in the DFT code, Au's d orbitals hold 9.85 electrons, and dxy + dx²−y² − (dxz + dyz)/2 − dz² is 0.00, with z along the axis of Vzz. These counts move charge from anions to cations, so they compare only between sites with like neighbours, and to about 0.03 electron. A positive imbalance makes Vzz more positive, but uneven p orbitals, which aren't counted, often outweigh it.", "The isomer shift is against a source in Pt, from the density at the nucleus by a straight line that is fitted to the measured shifts of 12 sites. It misses those by nearly a fifth of their range, so the shift isn't given as a value."]}, "run_times": {"this_property": ["r²SCAN single point with electric field gradients (6 atoms, 2,916 k-points): 32 s on 4 vCPUs (Intel Xeon).", "r²SCAN single point with electric field gradients on a coarser k-mesh as a check (6 atoms, 1,372 k-points): 22 s on 4 vCPUs (Intel Xeon).", "r²SCAN single point (6 atoms, 640 k-points): 8 s on 4 vCPUs (AMD EPYC).", "Together these used 4.1 vCPU-minutes."]}}